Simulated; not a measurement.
{"formula": "MgF2", "space_group": "P4_2/mnm", "property": "the optical frequencies, with the atoms that move in each", "method": {"name": "lattice dynamics at Γ, starting from the crystal as relaxed in r²SCAN+rVV10", "program": "our DFT code", "run_in": "r²SCAN+rVV10", "as_run": ["Our DFT code calculated the vibrations at Γ from displacements in r²SCAN+rVV10, for the relaxed crystal."], "in_general": "The harmonic frequencies at the zone centre of the primitive cell are calculated in the ground state's own method and magnetic order, for a metal or an insulator. They leave out the longitudinal shift, anharmonicity and the rest of the zone, so they can't show that a crystal is stable. Against 15 or more crystals' measurements, r²SCAN's and HSE06's highest frequency was typically 2 or 3% off, more if soft. Our DFT code gives the force constants, or VASP the forces on displaced atoms, from which our own scripts take them. The scripts impose the crystal's symmetry and the acoustic sum rule, and find the modes."}, "notes": ["Our DFT code calculated the vibrations at Γ from displacements in r²SCAN+rVV10, for the relaxed crystal."], "values": {"lowest_optical_vibration_at_Γ_in_cm⁻¹": 78, "highest_vibration_at_Γ_without_the_longitudinal_shift_in_cm⁻¹": 524}, "structure": {"cell": {"a": 4.605, "c": 3.039}, "sites": [["Mg", "2a", 0, 0, 0], ["F", "4f", 0.3028, 0.3028, 0]], "relaxed_in": "r²SCAN+rVV10", "starting_structure": "a measured one from the Crystallography Open Database"}, "notes_on_the_results": {"notes": ["Optical vibrations at Γ in cm⁻¹, each with the element that has the largest share of its kinetic energy: 78 (100% F), 207 (55% Mg), 245 (×2, 72% F), 300 (100% F), 303 (×2, 100% F), 415 (61% Mg), 422 (100% F), 423 (×2, 99% Mg), 439 (55% F), 471 (×2, 66% F), 524 (100% F). In a polar crystal these are the transverse frequencies.", "Each element's frequency in cm⁻¹, if one of its atoms moved in every primitive cell, all in step, with the other atoms held, as a root mean square over sites and directions: Mg 354 and F 330. That leaves out the forces between an atom and its own copies, the nearest 3.0 Å away, so an atom that moved alone could be far faster. The root mean square of all the frequencies at Γ, with the three acoustic ones as zero, is 338 cm⁻¹."]}, "run_times": {"this_calculation": ["Our DFT code, r²SCAN+rVV10 finite-difference Γ-point phonons with their ground state (6 atoms, 128 k-points): 3.9 min on 4 vCPUs (Intel Xeon)."]}}